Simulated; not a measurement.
{"formula": "Mg2Rh2Zn3", "space_group": "C2/m", "property": "optical response and colour of a metal", "method": {"name": "r²SCAN", "program": "dft", "known_error": "In our tests on 21 metals, its reflectance near 633 nm missed the measured one by 4 percentage points in the median, but by 19 to 28 in copper, TiN and AuAl₂, and in an earlier test by 38 in VN."}, "notes": ["The spectrum is that of independent particles, without local fields or spin–orbit coupling. The free electrons' damping isn't calculated, but taken as 0.1 eV. The transitions between bands are smeared by 0.1 eV, and their lifetimes, which would smooth peaks and dips, are left out.", "A reflectance is a flat surface's at normal incidence, and the colour is that of its mirror reflection in daylight. They and ε are means over polarisations. The film is free-standing and has that mean ε, and the sunlight is AM1.5G. The sphere is far smaller than the wavelength, and a value for a range is a mean over photon energy. The dip is the lowest clear local minimum from 390 to 750 nm, and its place is only rough.", "The lowest plasmon is taken as the first energy at which ε₁ rises through zero with an ε₂ under 2, or under 5 if that zero is sharp. The strongest peak of energy loss can lie far higher. Over 8 eV ε₁ often grazes zero, so the plasmon can be many eV wide, and another zero could have counted. Its energy hasn't been tested against measurement."], "structure": {"cell": {"a": 9.728, "b": 3.163, "c": 6.744, "beta": 97.9}, "sites": [["Mg", "4i", 0.1267, 0, 0.4282], ["Rh", "4i", 0.4148, 0, 0.2582], ["Zn", "2a", 0, 0, 0], ["Zn", "4i", 0.2903, 0, 0.8672]], "relaxed_in": "r²SCAN", "starting_structure": "a calculated one from the Alexandria database"}, "values": {"unscreened_plasma_energy_of_free_electrons_eV": 4.36, "least_unscreened_plasma_energy_over_polarisations_eV": 3.74, "polarisation_of_plasmon_and_onset": "in the direction in which the crystal conducts best", "lowest_plasmon_eV": 13.14, "interband_onset_eV": null, "reflectance_percent": {"450 nm": 41, "550 nm": 56, "633 nm": 58, "650 nm": 58}, "permittivity_at_633_nm": {"ε1": -4.5, "ε2": 18}, "dip_in_reflectance": {"wavelength_nm": 420, "reflectance_percent": 40}, "interband_ε2": {"0.5 eV": 43, "0.75 eV": 56, "1 eV": 36, "1.25 eV": 25, "1.5 eV": 22, "2 eV": 17, "3 eV": 10, "5 eV": 7.2}, "plasmonic_quality_−ε1/ε2_at_633_nm": 0.25, "colour_CIELAB": {"L*": 79, "a*": -2, "b*": 13, "C*": 13}, "sunlight_absorbed_by_an_opaque_piece_percent": 42, "daylight_through_a_10_nm_film_percent": 31, "width_of_hyperbolic_range_eV": 0.0, "absorption_of_a_small_sphere_in_water_um2_per_um3": {"400 to 700 nm": 20, "700 to 1350 nm": 5.3}, "mean_interband_ε2_from_800_to_2500_nm": 37}, "ground_state": {"method": "r²SCAN", "program": "dft", "energy_above_hull_meV_per_atom": 38, "magnetic_order": "none"}, "notes_on_the_results": {"notes": ["The free electrons' plasma energy is 4.36 eV (5.0 at 8° from a, 4.2 nearly perpendicular to the ab plane and 3.7 along b). The plasmon is given for light polarised in the direction in which the crystal conducts best. That polarisation's ε₁ first rises through zero at 2.90 eV, but with an ε₂ of 9.4 that is too damped to count as a plasmon. The lowest zero that is sharp, or has little loss, is the plasmon at 13.14 eV.", "Up to 8 eV, the mean ε₂ of the transitions between bands has local peaks of 56 at 0.7 eV and 14 at 4.0 eV. For light polarised in the direction in which the crystal conducts best, the ε₂ of the transitions between bands is already over 1 at 0.3 eV, the lowest energy that is looked at, so no onset is given. A clear window, in which it stays under 1 just above the plasmon, is looked for only where the plasmon lies under 5 eV.", "At 633 nm, by axis, ε is −11 + 16i at 43° from c, −5.2 + 21i at 35° from a and 2.6 + 17i along b. Depending on the polarisation, the reflectance runs from 49 to 66%, a contrast of 17 points.", "The absorption of a small sphere of it in water has no strong, clear peak between 0.5 and 5 eV, but rises to 75 μm² per μm³ by 5 eV. The sphere's plasmon needs ε₁ near −3.5 and a small ε₂.", "From 1.11 eV to 3.03 eV, ε₁ is negative for one polarisation and positive for another, and that is the widest of several such stretches. But to count as hyperbolic it has to be larger in size than ε₂ in both, and no such range is 0.05 eV wide. Within that stretch it comes nearest at 1.40 eV, where ε is −15 + 25i at 23° from c and 9.0 + 16i along b."]}, "run_times": {"this_property": ["r²SCAN single point with independent-particle optics (7 atoms, 588 k-points, 88 bands, k·p interpolation between the k-points): 1.8 min on 4 vCPUs (AMD EPYC)."]}}